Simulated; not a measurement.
{"formula": "Na2SiS3", "space_group": "P2_1/c", "property": "spin–orbit splittings at the band edges", "method": {"name": "r²SCAN with spin–orbit coupling", "program": "our DFT code", "known_error": "In our tests on 11 semiconductors with no atom heavier than tellurium, r²SCAN's split-off energies were typically 5% under the measured ones (in Carrier and Wei, arXiv:cond-mat/0403409), while its gaps are usually too narrow, and its spin splittings have had only one test against measurement (Sakano et al., arXiv:1205.3005)."}, "notes": ["The bands, and so the gap, were made self-consistent with spin–orbit coupling, with no atom moved.", "The crystal has an inversion, which with time reversal keeps every level twofold, so no band's spins are split.", "Coordinates of k are in the reciprocal axes of the conventional cell.", "The remaining notes are on the crystal's structure and ground state.", "The gap in r²SCAN is typically 20 to 30% too narrow, by our tests."], "caution": "The crystal's structure or ground state is in some doubt; see the notes after the results.", "values": {"r²SCAN_gap_without_the_coupling_eV": 4.01, "r²SCAN_gap_with_the_coupling_eV": 4.01, "valence_top_at": "Γ", "conduction_bottom_at": "near k = (0.46, 0, −0.5)", "valence_spin_splitting_meV": 0, "valence_spin_splitting_coefficient_α_eV_Å": 0, "conduction_spin_splitting_meV": 0, "conduction_spin_splitting_coefficient_α_eV_Å": 0}, "structure": {"cell": {"a": 6.804, "b": 15.162, "c": 5.762, "beta": 113.89}, "sites": [["Na", "4e", 0.0555, 0.1666, 0.019], ["Na", "4e", 0.2849, 0.5331, 0.1596], ["Si", "4e", 0.4536, 0.1726, 0.6552], ["S", "4e", 0.1283, 0.1442, 0.554], ["S", "4e", 0.3309, 0.5712, 0.668], ["S", "4e", 0.4719, 0.6974, 0.1741]], "relaxed_in": "r²SCAN", "starting_structure": "a guess, made by putting other elements into another crystal's structure, and relaxing or resizing it with learned potentials"}, "ground_state": {"method": "r²SCAN", "program": "our DFT code", "energy_above_hull_meV_per_atom": 0, "magnetic_order": "none"}, "notes_on_the_results": {"notes": ["Without the coupling, neither edge is a threefold level that lies clear of the other bands, so no split-off energy is given.", "The remaining notes are on the crystal's structure and ground state.", "Only estimates put some other structures of this formula higher, so one may still be lower. They rest partly on a stored DFT result in ABINIT's r²SCAN, shifted by a fit to the scale of our DFT code's r²SCAN, and partly on a structure that a learned potential relaxed, and DFT didn't."]}, "run_times": {"this_property": ["Our DFT code, r²SCAN+SOC single point with band energies (24 atoms, 20 k-points, with a search for the band edges over many further k-points): 22 s on 16 vCPUs (AMD EPYC)."]}}